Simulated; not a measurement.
{"material": "amorphous Al₇₉La₁₆Ti₅ oxide", "nominal_atomic_percent": {"Al": 31.29, "La": 6.34, "O": 60.4, "Ti": 1.98}, "how_its_cells_were_made": "The learned potential PET-MAD-S 1.6 cooled 6 melts of about 101 atoms (starting temperature 3100 to 3400 K) at 68 to 76 K/ps, with its pressure corrected to DFT's, to 45% of their starting temperature, and then to 300 K in a few ps. VASP, in r²SCAN+rVV10 without spin, then relaxed each glass's atoms and volume at 0 K. Springs kept the hot anions from pairing. So fast a quench leaves more disorder than a real glass has, and the composition may really crystallise or unmix.", "cell": "Number 4 of 6. One cell's values scatter about the glass's.", "atoms_in_the_cell": {"Al": 31, "La": 7, "O": 61, "Ti": 2}, "structure": {"method": "A learned potential's quench, last relaxed in r²SCAN+rVV10 by our DFT code.", "cubic_cell_side_angstrom": 10.549, "positions_angstrom": {"Al": [[0.73, 6.07, 0.23], [1.07, 7.12, 8.36], [3.84, 5.45, 10.43], [0.98, 5.19, 2.61], [8.06, 3.75, 6.48], [9.81, 9.68, 4.61], [10.14, 8.08, 2.55], [7.89, 4.49, 9.45], [9.0, 8.64, 7.05], [2.68, 1.79, 6.86], [8.02, 0.81, 6.64], [4.1, 6.29, 7.54], [1.91, 3.26, 0.25], [6.21, 0.61, 4.19], [0.79, 0.63, 1.48], [0.21, 4.17, 8.06], [8.93, 1.39, 2.86], [3.24, 0.59, 3.74], [9.84, 3.06, 1.04], [4.98, 8.22, 9.89], [5.11, 3.65, 8.0], [6.06, 5.15, 5.25], [7.28, 2.02, 9.7], [5.01, 8.19, 4.42], [8.23, 7.75, 9.5], [3.45, 5.52, 4.33], [0.0, 9.07, 10.46], [5.64, 5.97, 2.57], [8.66, 4.85, 3.39], [7.97, 6.51, 1.37], [7.71, 7.95, 3.97]], "La": [[6.91, 9.78, 1.33], [0.48, 2.89, 4.83], [10.51, 1.0, 8.43], [2.43, 9.01, 6.17], [5.47, 2.94, 1.82], [3.75, 0.61, 9.72], [2.8, 8.49, 1.89]], "O": [[6.76, 8.63, 9.84], [10.39, 5.17, 3.97], [2.66, 7.23, 7.72], [8.1, 1.27, 8.39], [6.38, 3.51, 9.24], [6.53, 7.44, 1.91], [9.21, 3.15, 2.86], [4.58, 9.48, 0.66], [3.61, 9.41, 4.13], [1.07, 7.74, 10.04], [2.02, 6.58, 5.03], [4.77, 1.31, 3.46], [4.75, 9.44, 8.5], [4.14, 2.25, 7.69], [2.48, 1.34, 5.15], [0.99, 2.51, 1.55], [0.56, 3.09, 9.6], [6.7, 1.28, 5.65], [1.24, 2.83, 7.13], [2.32, 4.45, 3.45], [8.39, 3.17, 0.01], [7.94, 7.41, 7.8], [3.75, 7.17, 10.55], [9.53, 1.12, 1.21], [7.87, 4.68, 4.97], [6.31, 9.35, 3.94], [2.37, 0.37, 2.26], [0.43, 5.64, 9.04], [8.85, 6.77, 2.97], [3.54, 2.67, 0.22], [8.75, 9.26, 3.13], [0.23, 7.84, 6.99], [4.81, 8.23, 6.17], [0.93, 6.85, 1.97], [4.0, 4.88, 8.7], [9.06, 2.34, 6.15], [6.3, 4.12, 6.75], [8.88, 4.2, 8.03], [5.41, 6.99, 8.47], [0.54, 8.5, 4.17], [5.13, 4.63, 3.78], [7.93, 6.05, 10.18], [10.31, 4.85, 1.21], [10.19, 0.78, 3.9], [4.15, 6.95, 3.32], [9.5, 9.13, 8.99], [4.96, 5.09, 1.14], [2.19, 5.01, 0.45], [7.39, 9.67, 6.97], [4.33, 5.54, 5.95], [2.19, 0.3, 7.67], [9.66, 10.3, 6.34], [8.88, 8.05, 5.32], [7.23, 1.17, 2.86], [7.3, 5.01, 2.22], [0.41, 9.37, 1.63], [0.24, 5.12, 6.49], [6.15, 1.2, 0.15], [1.09, 0.1, 10.26], [6.38, 6.83, 4.51], [9.1, 7.94, 0.67]], "Ti": [[0.29, 6.55, 5.39], [6.08, 8.54, 7.55]]}}, "density": {"method": "The volume that VASP's r²SCAN+rVV10 gave after the learned potential's quench.", "known_error": "It was 4% from the measured density (root mean square) in 45 oxide glasses and dense films.", "g_per_cm3": 4.07}, "thermal_conductivity": {"method": "Calculated by the harmonic theory of Allen and Feldman, in r²SCAN+rVV10 without spin, by our plane-wave PAW DFT code. That relaxed the cell's atoms again at its volume, to 0.003 eV/Å, and found its force constants by perturbation theory, at 500 eV and Γ. They were interpolated to 4×4×4 wavevectors, with the long-ranged forces of the Born charges. A mode's diffusivity sums its couplings to the others by the heat flux, and we gave that sum's delta function a Gaussian's standard deviation of 1.4 meV, which is four spacings of the lower half of the modes. The modes have Bose–Einstein statistics, and the structure is frozen at every temperature. Anharmonicity, the long free paths of sound waves, any electrons' heat and a film's interfaces are left out.", "known_error": "It usually reads low, and it failed its check on films. For about 55 bulk oxide glasses at room temperature, it gave a median 0.8 of the measured value, and 0.65 to 1.1 for eight in ten. About a quarter of those were measured as diffusivities, which we multiplied by our own heat capacities. For 19 oxide and nitride films the median was 0.8 too, but that range was 0.5 to 1.6, and it predicted the changes between one laboratory's films no better than assuming none. In–Zn and In–Ga–Zn oxides read 0.45 to 0.75, and no oxide of Hf or Zr could be checked. Other temperatures are nearly unchecked, and the cold values can be much lower still, as Si₃N₄'s was at 100 K.", "cautions": ["Some of these results are doubtful; see the notes after them."], "at_300_k_w_per_m_k": 1.16, "along_x_y_and_z_at_300_k_w_per_m_k": [1.15, 1.01, 1.3], "by_temperature_w_per_m_k": {"100 K": 0.45, "150 K": 0.703, "200 K": 0.901, "250 K": 1.05, "300 K": 1.16, "400 K": 1.29, "500 K": 1.37, "600 K": 1.42}, "notes_on_the_results": {"cautions": ["In this cell, some interpolated modes away from Γ are imaginary, and are left out."]}}, "dielectric_response": {"method": "Perturbation theory in r²SCAN+rVV10 by our DFT code, on a shifted 2×2×2 mesh, with the ions' part from the harmonic modes at Γ. One soft mode can dominate that part in a cell.", "known_error": "These weren't themselves checked against measurements. In 356 oxide cells both constants were a median 2% above those of a method in VASP, whose static constant erred by about 25% against measured oxides. That one was 1.6 to 1.8 times too high for five of nine films with much La or Zr, and only 0.4 to 0.6 of the four highest measured constants, those of Nb₂O₅, SrTa₂O₆, LaLuO₃ and a bismuth borate.", "electronic_dielectric_constant": 3.28, "static_dielectric_constant": 14.7, "mean_born_charges_e": {"Al": 2.8, "La": 4.02, "O": -2.02, "Ti": 4.25}}, "run_times": ["r²SCAN+rVV10 relaxation, perturbation theory with a field and Allen–Feldman sums in our DFT code (101 atoms): 363 s on 16 vCPUs (AMD EPYC)."]}